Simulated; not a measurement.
{"formula": "Rh4Cu3Ge", "space_group": "I4/mmm", "property": "magnetocrystalline anisotropy and orbital moments", "method": {"name": "r²SCAN with spin–orbit coupling, in the projected form, by second variation, summed by tetrahedra, without the spins' canting", "program": "dft", "known_error": "On 20 ferromagnetic metals in our tests, given their measured structures and orders, it had the measured easy direction for 16 and the anisotropy constant within a factor of two for 10, but another order can reverse its sign. r²SCAN has no unique form for spins that can tilt. On 60 random magnets with small cells, in the DFT code but with smearing, older PAW data and coarser k-meshes, the spin–orbit part in its multicollinear form, which we trust less, differed from the projected form's by a median of 21%, and had the other sign for 6."}, "notes": ["The anisotropy is for 0 K, and includes the dipolar energy. We haven't tested the orbital moments against measurements.", "An element's sites are numbered as they come in the structure."], "caution": "Some of these results are doubtful; see the notes after them.", "structure": {"cell": {"a": 4.182, "c": 11.812}, "sites": [["Rh", "8g", 0, 0.5, 0.1224], ["Cu", "2a", 0, 0, 0], ["Cu", "4e", 0, 0, 0.2458], ["Ge", "2b", 0, 0, 0.5]], "relaxed_in": "r²SCAN", "starting_structure": "a calculated one from the Alexandria database"}, "values": {"anisotropy_constant_MJ_per_m3": -0.058, "anisotropy_energy_meV_per_magnetic_atom": -0.0094, "easy_plane_at_right_angles_to": "c", "direction_is_clear_of_the_k_point_error": false, "spin_magnetisation_T": 0.16, "orbital_moments_μB": {"spins along c": {"Rh": 0.028, "Cu1": 0.006, "Cu2": 0.01}, "spins along a": {"Rh": 0.028, "Cu1": 0.006, "Cu2": 0.004}}}, "ground_state": {"method": "r²SCAN", "program": "dft", "energy_above_hull_meV_per_atom": 61, "magnetic_order": "ferromagnetic"}, "notes_on_the_results": {"notes": ["Spin–orbit coupling is added to the collinear state by second variation. In r²SCAN the spin moments within atomic spheres are Rh 0.29, Cu1 0.13, Cu2 0.09 μB.", "The spins come out lying in the plane at right angles to c. Along c they cost 0.0094 meV per magnetic atom more, so K = −0.058 MJ/m³, to within about 0.059 from the k-points and how they are summed. K is too near its error, so which direction is easier isn't settled.", "In meV per magnetic atom, the energy along a less that along c is made of +0.0097 from spin–orbit coupling in second variation with smearing, −0.0191 from removing the smearing and +0.0000 from the dipolar fields between the atoms (without a sample's shape). Half the change in each element's spin–orbit energy is Rh +0.0072, Cu +0.0058, Ge −0.0003. That splits what two elements cause together equally between them, and would add up to the first part if second order were exact. The shares leave out what removing the smearing adds, so they are at best a rough guide to which element causes the anisotropy.", "Orbital moments are means over a site's atoms, projected on orthogonalised (Löwdin) atomic orbitals, in second variation, and positive where parallel to the atom's spin.", "The anisotropy field 2|K|/M would be 0.92 T, but no field, magnetic hardness or energy product is given as a value, since K's sign isn't settled.", "The dipolar part is summed over the spin density of the run without spin–orbit coupling. It leaves out each atom's field on itself, taking an atom to be all the points that lie nearest to it.", "In its projected form, r²SCAN sees the spin density only along the direction that is being tested, so a tilt of the spins away from that direction has no exchange field. Symmetry lets the spins cant when they lie along some of these directions. The projected form leaves out the energy of that canting, which can exceed the whole anisotropy, and reverse its sign.", "The finest k-mesh has 13,824 points. The directions' energies are summed on it by tetrahedra, which have no smearing but converge more slowly with the k-mesh. The density, the spin and orbital moments and the elements' shares have a Gaussian smearing of 0.1 eV. The PAW data and the cutoff, of 495 eV, are the defaults of the DFT code.", "The remaining notes are on the crystal's structure and ground state.", "DFT often gives a metal weak moments that the real one lacks, so this one's may not be real.", "The ground state leaves out spin–orbit coupling, which is strong on Rh, and can change or remove the moments, and with them the order and any gap."]}, "run_times": {"this_property": ["r²SCAN single point (8 atoms, 512 k-points, spin-polarised): 40 s on 4 vCPUs (Intel Xeon).", "NumPy and SciPy, dipolar sum over the spin density: 6 s on 4 vCPUs (Intel Xeon).", "r²SCAN single point with force-theorem magnetic anisotropy, continued from the converged state, 3 runs (8 atoms, 512 k-points, spin-polarised): from 2.0 min to 14 min (13,824-point k-mesh for the non-self-consistent bands) on 4 vCPUs (Intel Xeon), summing to 22 min.", "Together these used 89 vCPU-minutes."]}}